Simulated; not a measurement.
{"formula": "La8Ir5Pd", "space_group": "I-4", "property": "relaxed structure and formation energy", "method": {"name": "r²SCAN", "program": "our DFT code", "known_error": "On alloys and other crystals with few anions or none in our tests, it missed measured formation enthalpies by 0.05 eV per atom and volumes by 1.5% on average. Its competing phases and elements may have used any of our builds. Put on one zero, their energies agreed within 0.13 meV per atom in nine of ten, but about one magnetic run in fifty ended in another state."}, "notes": ["A learned potential took the relaxation's first steps, and DFT finished it. No distortion of lower symmetry was looked for, except any that an order of spins or orbitals brings, so the crystal may be unstable against one.", "The values with spin–orbit coupling rest on a further run, with no atom moved. All the others leave it out. In our tests on six compounds, our DFT code and VASP differed by 0.01 eV per atom on average in the coupling's effect on the formation energy.", "The hull is built from a list of measured and predicted phases of these elements, in the same method. Most of those were relaxed by a learned potential and then loosely by DFT, which in a few left the potential's cell as it was.", "In our tests the cohesive energies of 22 transition metals missed by 0.4 eV per atom on average, and a compound carries its elements' errors in proportion.", "The states at the Fermi level are averaged over about 0.1 eV.", "A label such as La1 counts that element's sites, in the structure's order.", "The formation energy is relative to double hcp La, fcc Ir and fcc Pd (ferromagnetic in r²SCAN, unlike the real metal; the moments lower that metal by about 10 meV per Pd atom).", "Our list of phases has no other structure of this formula, so none was compared."], "values": {"formation_energy_eV_per_atom": -0.78, "energy_above_hull_meV_per_atom": 0, "cohesive_energy_eV_per_atom": 5.86, "band_gap_eV": 0.0, "states_at_fermi_level_per_eV_per_atom": 0.52, "unenhanced_sommerfeld_coefficient_mJ_per_K2_per_mol_of_atoms": 1.22, "density_g_per_cm3": 9.84, "volume_Å3_per_atom": 26.26, "magnetic_order": "none", "formation_energy_with_spin_orbit_eV_per_atom": -0.745, "band_gap_with_spin_orbit_eV": 0.0, "states_at_fermi_level_with_spin_orbit_per_eV_per_atom": 0.5, "dimensions_of_bonding": 3, "is_polar": false, "nearest_neighbours_Å": {"La–Ir": 2.83, "La–Pd": 2.95}, "neighbours": {"La1": "5 Ir (3 at 2.86 to 2.90 and 2 at 3.37 to 3.48 Å), 1 Pd at 3.43 Å and 5 La at 3.61 to 3.97 Å", "La2": "5 Ir (2 at 2.83 to 2.87 and 3 at 3.38 to 3.39 Å), 1 Pd at 2.95 Å and 9 La at 3.55 to 4.22 Å", "Ir1": "8 La (4 at 2.87 and 4 at 3.38 Å)", "Ir2": "8 La (4 at 2.83 to 2.90 and 4 at 3.37 to 3.48 Å)", "Pd": "8 La (4 at 2.95 and 4 at 3.43 Å)"}, "lowest_mixture_of_other_formulas": [{"formula": "La5Ir3", "space_group": "P4/ncc", "share_of_atoms": 0.381, "formation_energy_eV_per_atom": -0.729, "structure_is_from": "the Materials Project"}, {"formula": "La4Ir3", "space_group": "I-43d", "share_of_atoms": 0.333, "formation_energy_eV_per_atom": -0.76, "structure_is_by_analogy": true}, {"formula": "La2IrPd", "space_group": "P2_1/m", "share_of_atoms": 0.286, "formation_energy_eV_per_atom": -0.851, "structure_is_from": "OQMD"}], "energy_above_that_mixture_meV_per_atom": -5}, "structure": {"cell": {"a": 9.062, "c": 8.955}, "sites": [["La", "8g", 0.0568, 0.3033, 0.9281], ["La", "8g", 0.0588, 0.1871, 0.3213], ["Ir", "2a", 0, 0, 0], ["Ir", "8g", 0.1296, 0.2478, 0.623], ["Pd", "2c", 0, 0.5, 0.25]], "relaxed_in": "r²SCAN", "before_relaxation": {"source": "a calculated one from the Alexandria database", "space_group": "I-4", "cell": {"a": 9.063, "c": 8.982}, "sites": [["La", "8g", 0.0594, 0.3059, 0.9305], ["La", "8g", 0.0605, 0.1851, 0.3184], ["Ir", "2a", 0, 0, 0], ["Ir", "8g", 0.129, 0.2482, 0.6232], ["Pd", "2c", 0, 0.5, 0.25]]}}, "notes_on_the_results": {"notes": ["The relaxed crystal is itself among the listed phases, one from Alexandria.", "No lower state came from starting with parallel spins."]}, "run_times": {"relaxation_and_ground_state": ["The learned potential PET-MAD, first guess at the structure, which DFT may not use (14 atoms): 11 s on 4 vCPUs (Intel Xeon).", "Our DFT code, r²SCAN single point, 2 runs (14 atoms): 12 s (3×3×3 k-mesh, spin-polarised) and 13 s (96 k-points, light settings) on 4 vCPUs (AMD EPYC).", "Our DFT code, r²SCAN single point, 3 runs (14 atoms): from 11 s (96 k-points, spin-polarised, light settings) to 20 s (256 k-points) on 16 vCPUs (AMD EPYC), summing to 47 s.", "Our DFT code, r²SCAN relaxation (14 atoms, 108 k-points, 5 steps): 22 s on 16 vCPUs (AMD EPYC).", "Our DFT code, r²SCAN single point with band energies (14 atoms, 108 k-points, bands at 87 k-points): 29 s on 16 vCPUs (AMD EPYC).", "Our DFT code, r²SCAN single point with density of states (14 atoms, 4×4×4 k-mesh, 8×8×8 k-mesh for the density of states): 20 s on 16 vCPUs (AMD EPYC).", "Our DFT code, r²SCAN+SOC single point with density of states (14 atoms, 4×4×4 k-mesh, 8×8×8 k-mesh for the density of states): 79 s on 16 vCPUs (AMD EPYC).", "Together these used 55 vCPU-minutes."]}}